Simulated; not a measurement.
{"formula": "Cd4Al6MoO16", "space_group": "I-43m", "property": "Seebeck coefficient against doping and temperature", "of": {"carriers": "electrons"}, "method": {"name": "Boltzmann equation at a constant relaxation time, on HSE06's bands with spin–orbit coupling, as our own script fitted them to its levels and r²SCAN's", "program": "The DFT code and BoltzTraP2 26.3.1", "known_error": "In our only tests with gaps over 1 eV in r²SCAN, on three oxides and TiCoSb, whose gaps reach 2.2 eV, it fell short of all 14 measured coefficients, typically by a third."}, "notes": ["BoltzTraP2 interpolated the bands from 34 k-points that symmetry leaves distinct, and misses further points near the edges by about 4 meV.", "Each mass is that of one parabolic band with as many electrons and the same conductivity or Seebeck coefficient.", "While one sign of carrier conducts, the coefficient depends on how the relaxation time changes with energy, and not on its length. The second set of values has scattering in proportion to the density of states, which in doped crystals missed measurements by more, nearly always falling short, and sometimes had the wrong sign.", "The highest power factor is sought among the dopings of 10¹⁷ to 10²¹ per cm³ that give the coefficient the carriers' own sign, and leave the Fermi level within 0.5 eV of the gap.", "Doping only moves the Fermi level in the static crystal's bands, which is crude at 10²¹ per cm³. Phonon drag and polarons are left out, and whether the crystal can be so doped or so heated isn't calculated.", "The remaining notes are on the crystal's structure and ground state.", "In a wide-gap oxide of Ti, V, Nb, Ta, Mo or W, the gap in r²SCAN is typically 0 to 15% below the measured edge of absorption, by our tests."], "caution": "Some of these results are doubtful; see the notes after them.", "structure": {"cell": {"a": 9.209}, "sites": [["Cd", "8c", 0.2504, 0.2504, 0.2504], ["Al", "12d", 0.25, 0.5, 0], ["Mo", "2a", 0, 0, 0], ["O", "8c", 0.1105, 0.1105, 0.1105], ["O", "24g", 0.1444, 0.1444, 0.5658]], "relaxed_in": "r²SCAN", "starting_structure": "a calculated one from the Materials Cloud three-dimensional crystals database, as copied in the data set Massive Atomic Diversity"}, "values": {"net_doping_per_cm3": [1e+18, 1e+19, 1e+20, 1e+21], "seebeck_coefficient_microvolt_per_K": {"300 K": [-408, -217, -70, null], "600 K": [-498, -302, -127, null], "900 K": [-552, -354, -170, null]}, "seebeck_coefficient_with_scattering_by_density_of_states_microvolt_per_K": {"300 K": [-359, -174, -46, null], "600 K": [-450, -256, -91, null], "900 K": [-502, -306, -127, null]}, "conductivity_over_relaxation_time_1e18_per_ohm_m_s": {"300 K": [0.054, 0.54, 5.2, null], "600 K": [0.053, 0.53, 5.1, null], "900 K": [0.051, 0.51, 5.0, null]}, "fermi_level_above_the_conduction_band_bottom_eV": {"300 K": [-0.06, 0.01, 0.15, null], "600 K": [-0.17, -0.04, 0.13, null], "900 K": [-0.3, -0.12, 0.1, null]}, "conductivity_mass_in_electron_masses": {"300 K": [0.52, 0.52, 0.54, null], "600 K": [0.53, 0.54, 0.55, null], "900 K": [0.55, 0.55, 0.56, null]}, "seebeck_mass_in_electron_masses": {"300 K": [0.51, 0.51, 0.52, null], "600 K": [0.52, 0.52, 0.52, null], "900 K": [0.52, 0.52, 0.53, null]}, "highest_power_factor_over_relaxation_time_1e10_W_per_m_K2_s": {"300 K": 3.0, "600 K": 8.3, "900 K": 15}, "doping_at_that_power_factor_per_cm3": {"300 K": 3e+19, "600 K": 9e+19, "900 K": 2e+20}, "seebeck_coefficient_at_that_power_factor_microvolt_per_K": {"300 K": -131, "600 K": -132, "900 K": -133}, "gap_of_these_bands_eV": 4.74}, "ground_state": {"method": "r²SCAN", "program": "dft", "energy_above_hull_meV_per_atom": 39, "magnetic_order": "none"}, "notes_on_the_results": {"notes": ["The bands are r²SCAN's, corrected by a fit to HSE06's own levels at 32 k-points. Near the edges the fit misses a point that is left out of it by about 4 meV, on average.", "The bands have a gap of 4.74 eV, against a gap of 3.65 eV in r²SCAN with spin–orbit coupling.", "Within 0.3 eV of their bottom, the conduction bands have minima at Γ (one valley). Near the valence band's top the fit misses one of HSE06's own levels by 38 meV.", "A null Seebeck coefficient at one doping is where the Fermi level would lie over 0.5 eV beyond the gap, which wasn't calculated."]}, "run_times": {"this_property": ["r²SCAN+SOC single point with band energies, 5 runs (27 atoms, 3×3×3 k-mesh): from 11 s (bands at 7 k-points) to 52 s (bands at 39 k-points) on 16 vCPUs, summing to 2.2 min.", "Gaussian-process model of a hybrid's correction to the bands, 3 runs: 1 s each on 4 vCPUs (Intel Xeon), summing to 3 s.", "HSE06+SOC single point with band energies, 5 runs (27 atoms, 3×3×3 k-mesh, light settings): from 95 s to 6.7 min (both of those: bands at 5 k-points) on 32 vCPUs, summing to 19 min.", "BoltzTraP2, band interpolation and Boltzmann transport (27 atoms, 50 bands, 34 irreducible k-points): 8 s on 4 vCPUs (Intel Xeon).", "BoltzTraP2, band interpolation and search for valleys (27 atoms, 50 bands, 34 irreducible k-points): 3 s on 4 vCPUs (Intel Xeon).", "Together these used 11 vCPU-hours."]}}